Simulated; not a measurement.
{"formula": "MgCdZn2Se4", "space_group": "I-42m", "property": "point defect", "of": {"defect": "interstitial H"}, "method": {"name": "r²SCAN+rVV10 supercell at one k-point, searched from several starting structures in PBEsol, corrected for its size, and set against HSE06's band edges", "program": "VASP 6.6.1, with our DFT code for the band edges and the permittivity, and pydefect 0.10.1 for the correction", "known_error": "Hydrogen's levels were 0.07 eV from measured ones on average in eight semiconductors; formation energies were 0.5 eV off for Schottky and Frenkel pairs, nearly all in halides, and a like calculation of neutral oxygen vacancies was 0.8 eV off."}, "notes": ["Charges from +1 to −1 were calculated, in a supercell of 48 atoms whose images lie 10.9 Å apart. There, at one mean-value k-point, away from Γ, VASP relaxed ten defect structures with PBEsol, and then, with r²SCAN+rVV10, the best at each charge that the defect held. A relaxation stops, often at its first step in the second functional, once it is predicted to gain under 4 meV more in the first or 8 meV in the second, and that gain is counted. One that runs out of steps may have up to 50 meV left. The size correction (after Kumagai and Oba) uses a static permittivity of 8.7 to 8.8 by axis.", "H₂ is taken as no richer than at 1000 K and 1 bar, and all else is at 0 K.", "Only its likeliest places were calculated, so a lower one may have been missed. Only the nearest neighbours are listed, so longer bonds may be left out. HSE06 often makes so wide a gap too narrow, by a few tenths of an eV or, in the widest, by over 2 eV, so levels may lie further from one edge or both than is given, and one just inside the true gap may be missed. The edges' error also passes into the formation energies of charged states, and of those with a shallow or localised carrier.", "The remaining notes are on the crystal's structure and ground state.", "The gap in r²SCAN+rVV10 is typically 20 to 30% too narrow, by our tests."], "structure": {"cell": {"a": 5.795, "c": 11.774}, "sites": [["Mg", "2a", 0, 0, 0], ["Cd", "2b", 0, 0, 0.5], ["Zn", "4d", 0, 0.5, 0.25], ["Se", "8i", 0.2438, 0.2438, 0.1343]], "relaxed_in": "r²SCAN+rVV10", "starting_structure": "a calculated one from the Alexandria database"}, "values": {"host_band_gap_eV": 2.43, "stable_charges": [1, -1], "transition_levels": [{"charges": "+1/-1", "above_valence_band_eV": 1.62, "below_conduction_band_eV": 0.81}], "formation_energy_with_fermi_level_at_valence_band_top_eV": {"+1": 0.57, "-1": 3.81}, "formation_energy_with_fermi_level_in_mid_gap_eV": 1.79, "growth_for_these_energies": {"favours_the_defect": "most", "chemical_potentials_from_elements_at_0_K_eV": {"H": -0.71}, "in_equilibrium_with": ["H₂ gas at 1000 K and 1 bar"]}}, "ground_state": {"method": "r²SCAN+rVV10", "program": "our DFT code", "energy_above_hull_meV_per_atom": 22, "magnetic_order": "none"}, "notes_on_the_results": {"notes": ["Aligned by the mean electrostatic potential, HSE06's valence-band top lies 0.32 eV below r²SCAN+rVV10's, and its conduction-band bottom 0.21 eV above r²SCAN+rVV10's, whose gap is 1.90 eV with the supercell's settings. Unless it is said below, a deep level stays put while those edges move, so its depth changes by that edge's shift.", "The level (+1/−1) takes more than one electron at once (negative U), and there the charge 0 lies 0.31 eV higher with its electron self-trapped (and its self-interaction taken out).", "At a charge of +1, it has 1 Se at 1.48 Å, and one Zn atom has moved 0.7 Å away from it. At a charge of −1, it has 1 Zn at 1.68 Å and 1 Mg at 2.01 Å, and one Zn atom has moved 0.9 Å towards it.", "The following capture's numbers are only for information, and aren't settled, since one of its two states is never stable. At a charge of 0 the defect can capture a hole from the valence-band top, which frees 1.93 eV. The atoms then move, by 4.4 amu^½ Å in mass-weighted distance, and give 1.03 eV to phonons, so the emission peaks at 0.90 eV. Of that relaxation, 0.10 eV is the correction for the cell's size, mostly for the ions' polarisation beyond it. The motion and its forces are only those within the cell. By the forces that set off that motion, the phonons' mean energy is 133 meV, and so the Huang–Rhys factor is 7.8. That makes the band 0.87 eV wide at half its height in the cold, and 0.88 eV at 300 K. The two states' parabolas cross 0.20 eV up, which is the classical barrier to capture without light. Any error in HSE06's gap passes into these energies. This capture is at the level (+1/0), 1.93 eV above the valence-band top and 0.50 eV below the conduction-band bottom. That isn't among the levels above, since the state at a charge of 0 misses being stable by 0.31 eV where it comes nearest. In that state the electron traps itself. 37% of its orbital is on one Se, with 21% on one Zn and 13% on one H nearby. The Se's bond to H, of 1.48 Å, lengthens by 0.32 Å, its bond to Zn, of 2.52 Å, shortens by 0.09 Å, its bond to Mg, of 2.60 Å, shortens by 0.09 Å, and its bond to Cd, of 2.70 Å, shortens by 0.08 Å. The Se moves 0.24 Å relative to those neighbours.", "With the Fermi level at the valence-band top, the formation energy is 2.51 eV at a charge of 0. By these runs that charge is never stable."]}, "run_times": {"this_property": ["Our DFT code, r²SCAN single point, 2 runs (8 atoms): 9 s (75 k-points) and 13 s (200 k-points) on 4 vCPUs (AMD EPYC).", "Our DFT code, r²SCAN single point with band energies, 2 runs (8 atoms, 75 k-points): 9 s (bands at 3 k-points) and 21 s (bands at 49 k-points) on 4 vCPUs (AMD EPYC).", "Our DFT code, HSE06 single point with band energies (8 atoms, 75 k-points, bands at 1 k-point): 51 s on 16 vCPUs (AMD EPYC).", "Our DFT code, r²SCAN single point with band energies (8 atoms, 5×5×5 k-mesh, bands at 4 k-points): 11 s on 4 vCPUs (AMD EPYC).", "Our DFT code, r²SCAN DFPT Γ-point phonons, permittivity and Born charges with their ground state (8 atoms, 75 k-points, 6×6×6 k-mesh for the density and further k-points of its own for the field's response): 40 s on 16 vCPUs (AMD EPYC).", "pydefect, finite-size charge corrections, 14 runs: 1 to 4 s each on 4 vCPUs (AMD EPYC), summing to 37 s.", "Its runs, timed or not, include those on the perfect crystal, and any on an element, but not those behind its hull of competing phases."]}}